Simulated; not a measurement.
{"formula": "Sr2Zn4InGa3", "space_group": "P-4m2", "property": "electric field gradients and quadrupole couplings", "method": {"name": "r²SCAN", "program": "dft", "known_error": "In our tests on 74 crystals, 83 quadrupole couplings of various elements lay typically 10% from the measured ones, and within 25% four times in five, though small ones can be far off."}, "notes": ["The gradients are for atoms at rest. Vzz is the tensor's principal value of largest size. A coupling is the size of eQVzz/h, for the isotope's tabulated quadrupole moment Q (Stone, IAEA, INDC(NDS)-0833, 2021). A site's number counts its element's sites in the structure's order.", "Spin–orbit coupling is left out, which can move the gradients at and beside In. In our tests it moved some heavy elements' by next to nothing, and Bi's in Bi₂Se₃ by over half."], "caution": "Some of these results are doubtful; see the notes after them.", "structure": {"cell": {"a": 4.38, "c": 10.951}, "sites": [["Sr", "2g", 0, 0.5, 0.2404], ["Zn", "1a", 0, 0, 0], ["Zn", "1b", 0.5, 0.5, 0], ["Zn", "2g", 0, 0.5, 0.6449], ["In", "1c", 0.5, 0.5, 0.5], ["Ga", "1d", 0, 0, 0.5], ["Ga", "2g", 0, 0.5, 0.874]], "relaxed_in": "r²SCAN", "starting_structure": "a calculated one from the Alexandria database"}, "values": {"sites": {"Sr": {"Vzz_1e21_V_per_m2": 2.51, "asymmetry": 0.11, "isotope": "87Sr", "quadrupole_coupling_size_MHz": 18.5, "highest_NQR_line_MHz": 3.08}, "Zn1": {"Vzz_1e21_V_per_m2": -1.76, "asymmetry": 0.0, "isotope": "67Zn", "quadrupole_coupling_size_MHz": 5.2, "highest_NQR_line_MHz": 1.56}, "Zn2": {"Vzz_1e21_V_per_m2": -1.7, "asymmetry": 0.0, "isotope": "67Zn", "quadrupole_coupling_size_MHz": 5.02, "highest_NQR_line_MHz": 1.51}, "Zn3": {"Vzz_1e21_V_per_m2": -1.43, "asymmetry": 0.57, "isotope": "67Zn", "quadrupole_coupling_size_MHz": 4.21, "highest_NQR_line_MHz": 1.19}, "In": {"Vzz_1e21_V_per_m2": -9.37, "asymmetry": 0.0, "isotope": "115In", "quadrupole_coupling_size_MHz": 175, "highest_NQR_line_MHz": 29.1}, "Ga1": {"Vzz_1e21_V_per_m2": -4.45, "asymmetry": 0.0, "Vzz_axis": "along c", "isotope": "69Ga", "quadrupole_coupling_size_MHz": 18.4, "highest_NQR_line_MHz": 9.21}, "Ga2": {"Vzz_1e21_V_per_m2": 0.19, "asymmetry": 0.27, "Vzz_axis": "along c (towards a neighbouring Zn)", "isotope": "69Ga", "quadrupole_coupling_size_MHz": 0.793, "highest_NQR_line_MHz": 0.401}}}, "ground_state": {"method": "r²SCAN", "program": "dft", "energy_above_hull_meV_per_atom": 25, "magnetic_order": "none"}, "notes_on_the_results": {"notes": ["At Ga1, a coarser mesh of k-points changes the gradient by 7%.", "At Ga2, a coarser mesh of k-points changes the gradient by 11%.", "By Löwdin's projections, Ga1's p orbital along the axis of Vzz holds 0.99 electrons, and the two across it 0.77 each on average; Ga2's p orbital along the axis of Vzz holds 1.00 electrons, and the two across it 1.01 each on average. These counts move charge from anions to cations, so they compare only between sites with like neighbours, and to about 0.03 electron. In our tests such counts followed large changes of a gradient, but not always those of about 10%.", "At Sr, Zn1, Zn2, Zn3 and In, a coarser mesh of k-points may change the gradient by up to a quarter, or by 0.04 × 10²¹ V/m² where it is small."]}, "run_times": {"this_property": ["r²SCAN single point with electric field gradients, 2 runs (10 atoms): 15 s (968 k-points) and 25 s (1,960 k-points) on 16 vCPUs (AMD EPYC).", "r²SCAN single point (10 atoms, 384 k-points): 30 s on 4 vCPUs (AMD EPYC).", "Together these used 13 vCPU-minutes."]}}